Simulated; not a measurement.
{"formula": "YRu4Sn6", "space_group": "I-42m", "property": "Bader charges", "method": {"name": "r²SCAN, with Bader's analysis of the density", "program": "our DFT code", "known_error": "In our tests on over 100 crystals, our DFT code's and VASP's mean charges of an element differed by 0.01 e in the median, and by about 0.3 e at most, in perchlorates, where our DFT code's match a calculation with all the electrons."}, "notes": ["Sites are numbered by element in the order of the structure's list, and are given only where an element's atoms differ by 0.05 e or more.", "A Bader charge is not an oxidation state: in a salt it's usually smaller, and in an alloy it also counts how the atoms share the space.", "Our own script averages the atoms' charges, and gives any maximum of the density on a bond between two like atoms of a non-metal or metalloid to those atoms.", "Electrons between the atoms, as in an electride, count as an atom's unless the density has a maximum there.", "The values leave out spin–orbit coupling."], "structure": {"cell": {"a": 6.866, "c": 9.802}, "sites": [["Y", "2a", 0, 0, 0], ["Ru", "8i", 0.1743, 0.1743, 0.4227], ["Sn", "4c", 0, 0.5, 0], ["Sn", "8i", 0.1743, 0.1743, 0.7063]], "relaxed_in": "r²SCAN", "starting_structure": "a calculated one from the Materials Project"}, "values": {"mean_charges_e": {"Y": 1.74, "Ru": -0.84, "Sn": 0.27}, "charges_of_unlike_sites_e": {"Sn1": 0.31, "Sn2": 0.25}, "mean_basin_volumes_Å3": {"Y": 16.9, "Ru": 19.9, "Sn": 22.4}}, "ground_state": {"method": "r²SCAN", "program": "our DFT code", "energy_above_hull_meV_per_atom": 0, "magnetic_order": "none"}, "run_times": {"this_property": ["Our DFT code, r²SCAN single point with Bader charges (11 atoms, 7×7×7 k-mesh): 36 s on 4 vCPUs (AMD EPYC)."]}}